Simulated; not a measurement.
{"fragment": "SiF", "formula": "SiF", "covered_by": "O*, 16 in the cell, or 12.9 a nm²", "face": "tetragonal WSi₂(112)", "about": "Part of a network of reactions for the thermal atomic layer deposition of WSi2 on itself. The slab was cut from the crystal at rev-vdW-DF2's lattice (a = 3.226, c = 7.858 Å), and is 8.4 Å thick, with its lowest 57% of atoms held and Si outermost. In rev-vdW-DF2 it had the lowest surface energy of 19 endings of 9 low-index faces that aren't polar, each in its smallest cell, at chemical potentials midway between those of the film's equilibria with its two neighbouring solids. In rev-vdW-DF2's tests of this slab with Cl, CO and an adatom, a finer k-mesh than the energies' moved an energy of adsorption by up to 0.005 eV (0.3%), a wider cell (where the site was the same) by 0.04 eV (2.4%), and more held layers by 0.09 eV (5.5%), where the percentages are of those energies' mean size. Its outer atoms shift off their symmetric places, in patterns that lie within 0.02 eV a cell of one another. The film is taken to be this form of the crystal, though it may grow in another, or be amorphous.", "method": "Plane-wave PAW DFT in our DFT code. rev-vdW-DF2 made the structures and vibrations, from starts that learned potentials proposed, and r²SCAN+rVV10, optB88-vdW and RPBE are single points on those structures. optB88-vdW is close kin to rev-vdW-DF2, so their agreement shows little. RPBE has no dispersion, so it binds large fragments too weakly, to the slab and to each other. A star marks what is adsorbed. Energies are electronic, with no zero-point energy unless they say so. PET-MAD ran with D3 dispersion. The slab is W24Si60, with its lowest 48 atoms held, in a cell of 1.24 nm² by 25 Å, with a dipole correction. Its k-mesh is 2×2 shifted for structures and 3×3 for energies, which are extrapolated from a Gaussian smearing of 0.2 eV. Each energy had a search for lower electronic states. rev-vdW-DF2's also tested for a magnet, and the other methods have spin only where it found one. In a bond or a structure the slab's atoms are marked (s) and the layer's (l), and z is from the slab's highest atom under the layer alone. Atoms count as bonded within 1.22 times the sum of their covalent radii plus 0.1 Å, and hollows of different stacking aren't told apart. Wavenumbers are with the slab held still, so by the reduced mass the stretch of a bond to one of its atoms is too low, by up to about half where that atom is much the lighter. The layer is held still too, so the stretch of a heavy atom's bond to one of its light atoms can be several times too low. The layer's copies are spectators, and whatever the equation names is added to them. Every structure has that same count, which stay whole on the slab but are arranged anew, and its energy is taken against the layer alone, as its own search arranged it, which needn't be the lowest way. What is added can squeeze the spectators into the rest of a small cell, which can cost more than on a wide face at this coverage. Only a metal atom that is added, bare or in a complex, may bond to spectators, and not if one of its ligands is their like. Any other bond to one counts as another species, and so as another step. Whether such a layer would form, or last at a process's temperature, isn't tested here.", "the_layer_alone_in_rev-vdW-DF2": {"copies_by_their_bonds": {"O to 2 Si": 12, "O to 2 Si and 1 W": 3, "O to 1 Si and 1 W": 1}, "copies_under_a_slab_atom": 3, "it_rebuilds_the_face": "It moves atoms of the slab by up to about 1.7 Å."}, "known_errors": ["Against 9 binding energies of H, O and small molecules on Ru, Rh and Ir, derived from measurements, the mean absolute error was 0.33 eV (29% of the mean size) in rev-vdW-DF2, 0.49 (43%) in r²SCAN+rVV10, 0.33 (29%) in optB88-vdW and 0.29 (25%) in RPBE. In rev-vdW-DF2, all of them were too strong. RPBE's error is mostly that of NH₃ and two alkanes, which it binds too weakly or not at all. In rev-vdW-DF2, 7 differences between them of over 0.2 eV (0.61 on average) were 25% off, and 100% had the right sign. So rev-vdW-DF2 missed our pass mark (0.2 eV and 25%, with differences under 50% off and 85% right in sign). Trends between faces are barely tested. No measured case had a halogen, a precursor or a large ligand, or was on Mo or a compound.", "That check is of clean faces. Among spectators only two values were checked, water's binding among O on Ru and CO's barrier to burning among O on Rh (with 0.44 of a layer, against the measured 0.5), and the mean absolute error was 0.18 eV (20% of the mean size) in rev-vdW-DF2, 0.33 (37%) in r²SCAN+rVV10, 0.18 (21%) in optB88-vdW and 0.27 (30%) in RPBE. These are too few for a pass.", "A lower arrangement may exist. A fragment that is no step's reactant has seldom had such a start.", "Of 161 random states and tops on covered faces, a search twice as long from another seed found one lower by over 0.1 eV for 29 (18%), by 1.12 eV at most, and only a higher one for 25. It found one for 1 of the 2 that had none.", "In 14 random cases with no spin in the narrower cells, VASP's r²SCAN+rVV10 gave the saddles' heights over their two ends within 0.008 eV of this program's on average (1.0% of their mean size), and 0.04 eV at worst."], "search": "The learned potential PET-MAD relaxed 124 starts, and then 96 changes to the lowest. Some were set aside, as it bonded to a spectator (68 starts); it broke up (8 starts); one of the slab's atoms left its site (7 starts). Another learned potential relaxed the lowest again. DFT relaxed 5 of the proposed structures.", "reaction": "HF(g) + SiH4(g) → SiF* + 2.5 H2(g)", "its_energy_eV": {"covered": {"rev-vdW-DF2": -0.25, "r²SCAN+rVV10": -0.44, "optB88-vdW": -0.1, "RPBE": 0.38, "range": "0.82 eV, 280% of their mean size (0.34 eV without RPBE)", "signs": "differ, but only by RPBE's"}, "clean": {"rev-vdW-DF2": -1.29, "r²SCAN+rVV10": -1.39, "optB88-vdW": -1.18, "RPBE": -0.86}}, "rise_from_the_clean_face_eV": {"rev-vdW-DF2": 1.04, "r²SCAN+rVV10": 0.95, "optB88-vdW": 1.08, "RPBE": 1.24, "range": "0.29 eV, 27% of their mean size (0.13 eV without RPBE)", "signs": "agree"}, "in_rev-vdW-DF2": {"bonded": "Si to 3 Si", "bonded_on_the_clean_face": "Si to 4 Si and 1 W", "bonds_to_the_slab_Å": {"Si2–Si(s)": [2.35, 2.37, 2.5]}, "own_bonds_Å": {"F1–Si2": 1.63}, "bader_charge_e": 0.0, "bader_charges_e": {"F1": -0.86, "Si2": 0.86}, "work_function_eV": {"the_layer_alone": 5.9, "with_it": 5.97}, "wavenumbers_cm-1": "83 108 201 290 356 800", "to_the_nearest_spectators_Å": ["Si2–O(l) 3.14", "Si2–O(l) 3.32", "Si2–O(l) 3.36"], "structure_Å": "F1 0.00 0.00 2.13; Si2 0.85 0.05 0.74; Si(s) 2.26 1.74 -0.13; Si(s) -0.72 -0.74 -1.03; Si(s) 2.33 -1.55 -0.16; O(l) -2.13 -0.08 -0.23; O(l) 1.34 3.17 -0.29; O(l) -1.25 2.54 -0.07"}, "doubts": ["Some of these results are doubtful; see the notes after them."], "notes_on_the_results": {"doubts": ["SiF*, with the layer, moves an atom of the slab by about 1.59 Å, so it doesn't simply lie on the face as that was cut.", "SiF* on the clean face moves distant atoms of the slab by up to 0.41 Å, so its energy may include a change of the face itself."]}, "run_times": ["a search for a fragment's layers with the learned potential PET-MAD (113 atoms): 4,256 s on 16 vCPUs (AMD EPYC).", "anneals by molecular dynamics, and relaxations with a learned potential, and not DFT (100 atoms): 118 s on one shared H100.", "relaxations with a learned potential, and not DFT, 2 runs (100 to 102 atoms): 2 s each on one shared H100.", "rev-vdW-DF2 relaxation of a slab in our DFT code, 8 runs (100 to 102 atoms): 53 to 303 s each on 16 vCPUs (AMD EPYC, Intel Xeon).", "rev-vdW-DF2 single point on a slab in our DFT code, with a search for lower electronic states, 3 runs (100 to 102 atoms): 46 to 299 s each on 16 vCPUs (AMD EPYC, Intel Xeon).", "a search for a fragment's poses with the learned potential PET-MAD (86 atoms): 156 s on 16 vCPUs (AMD EPYC).", "a search for a fragment's poses among spectators with the learned potential PET-MAD (102 atoms): 1,109 s on 16 vCPUs (AMD EPYC).", "r²SCAN+rVV10 single point on a slab in our DFT code, with a search for lower electronic states, 2 runs (100 to 102 atoms): 146 to 190 s each on 16 vCPUs (AMD EPYC, Intel Xeon).", "optB88-vdW single point on a slab in our DFT code, with a search for lower electronic states, 2 runs (100 to 102 atoms): 45 to 60 s each on 16 vCPUs (AMD EPYC).", "RPBE single point on a slab in our DFT code, with a search for lower electronic states, 2 runs (100 to 102 atoms): 36 to 41 s each on 16 vCPUs (AMD EPYC).", "rev-vdW-DF2 force constants of an adsorbate by finite differences in our DFT code (102 atoms): 260 s on 16 vCPUs (Intel Xeon)."]}